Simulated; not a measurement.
{"property": "XPS core-level shifts at a defect", "host": "germanium", "formula": "Ge", "space_group": "Fd-3m", "defect": "an interstitial F next to an interstitial H", "symbol": "F_i–H_i(0)", "charge": 0, "series": ["Core-level shifts of F in germanium", "Core-level shifts of the host's atoms around an interstitial guest next to an interstitial H in germanium"], "method": "Every value is calculated by DFT, and not measured, in the plane-wave PAW program VASP 6.6.1. The cell has 216 sites, on the measured lattice (at 298 K, doi:10.1107/S0021889875010965), with one mean-value k-point, a cutoff of 410 eV, a finer grid for the density than usual and the PAW files F, Ge_GW and H. The Ge that gets a hole has Ge_d_GW instead, whose d shell is in the valence, both with the hole and without, but not in the relaxation or the table of atoms. The start is the lowest state of this charge in an earlier search of many sites, shapes and spins, in r²SCAN and HSE06. Its relaxation is in the meta-GGA r²SCAN, as a closed shell. That state's bonds, charges and core levels are used to choose at most three atoms, within 5.5 Å of the defect. On that structure, r²SCAN, the screened hybrid HSE06 and the GGA PBEsol give each one's binding energy as the difference of two total energies (ΔSCF), without and with a whole core hole. Its electron leaves the cell, the valence electrons relax, and the atoms and the other core electrons are held. The hole has no spin, and there is no spin–orbit coupling. Such an energy holds a constant of the PAW file, so only its shift is given, from a reference in the same supercell. Our own code aligns each cell with the perfect one by its far atoms' core levels, and takes out the potential of a charged defect's images, as Kumagai and Oba's point charges (Phys. Rev. B 89, 195205) in the crystal's calculated static permittivity. Bader charges are from critic2, with the smooth valence density summed in the whole density's basins, so they can differ from all-electron ones. The warm-ups start from neutral atoms' density, which in a charged cell draws a harmless warning from VASP's mixer (BRMIX).", "definitions": "A positive shift is to a higher binding energy. It's that between two peaks of one sample, with one Fermi level, in the limit of few defects. A defect that moves the Fermi level also moves all the peaks together, which isn't counted. A charged defect's own potential is counted, with no screening by free carriers or by a nearby defect of the other sign. The initial-state part is from the Kohn–Sham core level in the ground state, and the screening part is the rest, which is negative where the electrons screen the hole better than at the reference. The final state is the one that an SCF with a closed shell reached, and there are no satellites, widths or intensities. Few atoms lie beside a dilute defect, so a shift doesn't show that its peak could be seen. A small v is a vacancy.", "lab_check": "This method missed its lab check, whose mark was a mean miss of 25%. On 36 shifts of a host's atom with one or two known bonds changed, r²SCAN's mean miss was 0.63 eV, or 56% of the measured shifts' mean size (59% in HSE06 and 52% in PBEsol). Of the 34 that were measured at 0.3 eV or more, it gave 33 the right sign and 1 almost no shift, but it gave the smaller shift of Si–H in silicon the wrong sign. All are lines of O, C, Si, Ge or As, so no metal's line was checked, and none was measured at a lone defect in a bulk crystal. They are of the same bond at a surface, at an interface or in a film, where its strain, screening and charge differ. Our shift was too large in 13 of the 14 where our defect was charged (mostly O–H), and too small in 15 of the 22 where it was neutral. On 6 shifts between two forms of a guest, mostly in heavily doped or implanted samples, r²SCAN's mean miss was 2.55 eV (89%), with every sign right. Most of that miss is from two shifts in SiO₂ between forms of opposite charge, which it made about 2.5 times too large.", "known_error": "In our tests in r²SCAN, a cell about twice as large moved 35 shifts at 16 charged defects by a mean 0.02 eV (1.5% of their mean size) and at most 0.08, and 12 shifts at 6 neutral ones by a mean 0.04 eV (6%) and at most 0.15, at a deep defect in silicon. A cutoff of 600 eV with harder PAW files for the light elements moved 20 shifts by a mean 0.01 eV (0.7%). Like atoms' core levels in the perfect cells differ by up to 0.04 eV, and mostly by under 0.01, so a shift of under 0.1 eV means little. Searching 61 defects again, with three times the random moves, found a lower state at 7 of their 183 stable charges (4%).", "notes": ["H has no core level.", "With one k-point, atoms that should be alike beside a deep defect in silicon can differ in their places and shifts, and the most shifted of them is the one given. This host's narrow gap probably gives it the same error."], "lines": [{"line": "F 1s", "atom": "F2", "which": "the defect's own F", "neighbours_in_r²SCAN": "1 Ge at 1.90 Å", "Bader_charge_in_r²SCAN_e": -0.82, "against": "the line of F_i(-1) in the same crystal", "shift_eV": {"r²SCAN": 1.69, "HSE06": 1.72, "PBEsol": 1.59}, "agreement_between_methods": "The three methods agree on the sign. They span 0.13 eV, or 8% of their mean size.", "parts_in_r²SCAN_eV": {"initial_state": 1.47, "screening": 0.22}, "alignment_and_images_included_in_r²SCAN_eV": 0.16, "reference_sites_in_r²SCAN": [{"neighbours": "10 Ge at 2.37 to 2.86 Å", "Bader_charge_e": -0.85}]}, {"line": "Ge 2p", "atom": "Ge4", "which": "the Ge whose bonds the defect changes most, or one of several such, which is on or near a site of its own, 1.8 Å from the nearest part of the defect", "neighbours_in_r²SCAN": "1 H at 1.82 Å, 1 F at 1.90 Å and 3 Ge at 2.44 to 2.45 Å", "Bader_charge_in_r²SCAN_e": 0.49, "against": "the line of Ge in the perfect crystal", "shift_eV": {"r²SCAN": 0.44, "HSE06": 0.45, "PBEsol": 0.38}, "agreement_between_methods": "The three methods agree on the sign. They span 0.07 eV, or 17% of their mean size.", "parts_in_r²SCAN_eV": {"initial_state": 0.22, "screening": 0.22}, "alignment_and_images_included_in_r²SCAN_eV": 0.02, "reference_sites_in_r²SCAN": [{"neighbours": "4 Ge at 2.45 Å", "Bader_charge_e": 0.0}]}, {"line": "Ge 2p", "atom": "Ge18", "which": "of the Ge at and around the defect, the one with the largest negative initial-state shift, which is on or near a site of its own, 4.9 Å from the nearest part of the defect", "neighbours_in_r²SCAN": "4 Ge at 2.43 to 2.45 Å", "Bader_charge_in_r²SCAN_e": -0.02, "against": "the line of Ge in the perfect crystal", "shift_eV": {"r²SCAN": -0.12, "HSE06": -0.12, "PBEsol": -0.1}, "agreement_between_methods": "The three methods don't settle the sign, as at least one is within 0.1 eV of zero. They span 0.02 eV, or 18% of their mean size.", "parts_in_r²SCAN_eV": {"initial_state": -0.11, "screening": -0.01}, "alignment_and_images_included_in_r²SCAN_eV": 0.02, "reference_sites_in_r²SCAN": [{"neighbours": "4 Ge at 2.45 Å", "Bader_charge_e": 0.0}]}], "structure_in_r²SCAN": {"shape": "One H lies between the sites, with 2 Ge at 1.57 to 1.82 Å. One F lies between the sites, with 1 Ge at 1.90 Å. Those two atoms are 3.72 Å apart. Of the host's other atoms, these have drawn apart: Ge–Ge from 2.45 to 3.39 Å.", "largest_force_eV_per_Å": 0.02, "triplet_above_the_closed_shell_at_this_structure_and_k_point_eV": 0.7, "nearest_and_most_shifted_atoms": {"columns": "atom, x, y and z (Å from the defect's middle), Bader charge (e), and initial-state shift (eV; F 1s and Ge 2p) from its own site in the perfect crystal, or for one of the defect's own atoms from its reference. The initial-state shifts of Ge are rough here, with the d shell frozen, which has moved them by up to 0.6 eV, or more than their size", "rows": ["H1 1.075 -1.079 -1.072 -0.36 –", "F2 -1.075 1.079 1.072 -0.82 +1.47", "Ge3 1.984 -1.973 -1.986 +0.23 +0.03", "Ge4 0.026 -0.015 -0.028 +0.49 +0.19", "Ge5 -2.525 -0.357 2.523 +0.12 -0.07", "Ge6 -2.526 2.538 -0.371 +0.12 -0.08", "Ge7 0.369 2.538 2.524 +0.12 -0.08", "Ge8 -3.917 1.070 1.059 +0.05 -0.10", "Ge9 -1.061 1.070 3.915 +0.05 -0.10", "Ge10 -1.061 3.925 1.059 +0.05 -0.09", "Ge11 -1.127 -1.839 1.126 +0.00 -0.09", "Ge12 -1.127 1.138 -1.849 +0.01 -0.09", "Ge13 1.846 1.138 1.125 +0.01 -0.09", "Ge14 3.254 -3.244 -0.352 +0.00 +0.05", "Ge15 0.350 -3.243 -3.256 +0.00 +0.05", "Ge16 3.253 -0.334 -3.255 -0.01 +0.05", "Ge17 -3.920 -1.784 3.918 -0.02 -0.15", "Ge18 -3.920 3.930 -1.795 -0.02 -0.16", "Ge19 1.793 3.930 3.919 -0.02 -0.16"]}, "references": {"F_i(-1)": "One F lies between the sites, with 10 Ge at 2.37 to 2.86 Å."}, "primitive_cell_Å": ["0.0000 2.8289 -2.8289", "-2.8285 -2.8288 0.0000", "0.0000 2.8289 2.8289"], "supercell_matrix": [[3, 6, 3], [3, 0, 3], [3, 0, -3]], "nearest_image_Å": 17}, "run_times": ["r²SCAN relaxation in VASP, with core levels and a triplet's single point, 2 runs (217 to 218 atoms): 1,687 to 2,688 s each on 16 vCPUs (AMD EPYC).", "r²SCAN relaxation of the perfect cell in VASP, with core levels (216 atoms): 403 s on 16 vCPUs (AMD EPYC).", "r²SCAN single point in VASP, and its Bader charges in critic2, 3 runs (216 to 218 atoms): 897 to 1,195 s each on 16 vCPUs (AMD EPYC).", "r²SCAN single points without a core hole and with each, in VASP, from a semilocal warm-up, 5 runs (216 to 218 atoms): 1,184 to 1,949 s each on 16 vCPUs (AMD EPYC).", "HSE06 single point without a core hole, in VASP, from a semilocal warm-up, 6 runs (216 to 218 atoms): 1,335 to 3,624 s each on 16 vCPUs (AMD EPYC, Intel Xeon).", "HSE06 single point with a core hole, in VASP, from a semilocal warm-up, 5 runs (216 to 218 atoms): 1,688 to 3,122 s each on 16 vCPUs (AMD EPYC).", "PBEsol single points without a core hole and with each, in VASP, from a semilocal warm-up, 5 runs (216 to 218 atoms): 379 to 925 s each on 16 vCPUs (AMD EPYC).", "PBEsol single point without a core hole, in VASP, from a semilocal warm-up (216 atoms): 180 s on 16 vCPUs (AMD EPYC)."]}